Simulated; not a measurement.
{"formula": "CaMgPt", "space_group": "Pnma", "property": "orbital make-up of the electronic states", "method": {"name": "r²SCAN, with Löwdin's projections of the states", "program": "our DFT code", "known_error": "In our tests on 61 crystals, our DFT code and VASP agreed within 0.05 eV on a centre and 1 point on a share nine times in ten, but another choice of orbitals often changes a share by 10 to 60% of itself, and typically moves a centre by 0.1 eV, or by 0.3 for an early metal's d and 0.7 for a metal's p."}, "notes": ["Our DFT code projects the states on free atoms' orbitals, made orthogonal by Löwdin's method, and our own script averages over energy, so counts and shares are approximate.", "A shell's centre is the mean energy of the middle 80% of its filled states, over all its element's atoms, and its marks are the means around their 10% and 90% points. Its count includes its share of the bonds, so a formally empty shell has one too.", "Energies are from the Fermi level, and states are counted down to −12 eV. A shell may have gaps between its marks, so its centre is a mean and needn't be a level. Weight in a distant band can pull a mark far out, and the centre too.", "Densities of states are of both spins, and are converged to about 5%, except beside narrow peaks and in dips. Those at the Fermi level are averaged over about 0.1 eV, so beside a steep edge they take in its tail.", "The empty d shell of Ca is projected on for the shares, and not for the counts.", "The d shell of Ca is wide enough to take in part of the neighbours' states, so its weight at the Fermi level can be too high.", "These states are calculated without spin–orbit coupling, which would split Pt 5d."], "caution": "Some of these results are doubtful; see the notes after them.", "structure": {"cell": {"a": 7.278, "b": 4.26, "c": 8.371}, "sites": [["Ca", "4c", 0.0303, 0.25, 0.175], ["Mg", "4c", 0.1393, 0.25, 0.5629], ["Pt", "4c", 0.2709, 0.25, 0.8761]], "relaxed_in": "r²SCAN", "starting_structure": "a calculated one from the Materials Cloud three-dimensional crystals database, as copied in the data set Massive Atomic Diversity"}, "values": {"filled_shells": {"Pt 5d": {"electrons_per_atom": 9.6, "centre_eV": -3.11, "lower_mark_eV": -3.7, "upper_mark_eV": -2.6}}, "states_at_the_fermi_level_per_eV_per_atom": 0.34, "mean_states_per_eV_per_atom_in_ranges_from_the_fermi_level": {"−1.5 to 0 eV": 0.33, "−0.3 to 0 eV": 0.33, "0 to 0.3 eV": 0.35, "0 to 1.5 eV": 0.49}, "shares_at_the_fermi_level_percent": {"Ca 3d": 26, "Pt 5d": 10, "the rest": 64}, "states_at_the_fermi_level_per_eV_per_atom_of_its_element": {"Ca 3d": 0.26, "Pt 5d": 0.1}}, "ground_state": {"method": "r²SCAN", "program": "our DFT code", "energy_above_hull_meV_per_atom": 0, "magnetic_order": "none"}, "notes_on_the_results": {"notes": ["Within 1.5 eV of the Fermi level the density of states, per eV and atom and averaged over about 0.1 eV, is highest (0.80) at the upper end of that range. Within 1.5 eV of the Fermi level it is lowest (0.25) at −0.45 eV.", "The rest of the states lies in shells that aren't named, such as most elements' outer s, or in no orbital, as between the atoms. At the Fermi level it is so large that the named shells are a poor description. Most metals' empty p shells aren't projected on, so their neighbours' counts and shares take in part of that weight."]}, "run_times": {"this_property": ["Our DFT code, r²SCAN single point with density of states, 2 runs (12 atoms, 200 k-points, 1,152-point k-mesh for the density of states): 23 to 24 s each on 16 vCPUs (AMD EPYC).", "Of these, the runs added for the analysis of the shells (methods run: r²SCAN) used 6.4 vCPU-minutes.", "Of these, the runs added for the analysis of the Fermi level (methods run: r²SCAN) used 6.1 vCPU-minutes.", "A calculation may also rest on runs that weren't added for it."]}}